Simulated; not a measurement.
{"material": "amorphous Sn₆₉In₂₃Al₈ oxide", "family": "amorphous oxide semiconductors", "design": {"base": "Sn", "second": "Al", "second_percent": 8, "third": "In", "third_percent": 23, "fourth": null, "fourth_percent": 0}, "nominal_atomic_percent": {"Al": 2.81, "In": 8.08, "O": 64.85, "Sn": 24.25}, "method": "One cell of this glass, which learned potentials quenched from the melt and DFT then relaxed. One cell's values scatter about the glass's. Springs kept the hot anions from pairing. So fast a quench leaves more disorder than a real glass has, and the composition may really crystallise or unmix. VASP then calculated the cells in r²SCAN+rVV10 at one k-point, without spin. A cell counts as relaxed if no force is over 0.15 eV/Å. A learned potential proposes how the ions follow a strain or a field, and directions in which it slides are pinned. That can leave one cell's modulus a fifth too high. The moduli are Voigt's averages, an upper bound. Neighbours are counted within 1.32 times the cation's usual distance to its three nearest anions, and their means are over the cations. The mean bond length averages each kind of bond's median. The formation energy is from the elements' crystals and molecules, whose runs had their own cutoff and k-meshes, with no correction. The electrons' responses are plain r²SCAN's. The spectrum is of independent electrons on a finer mesh, with the empty bands raised by HSE06's shift. Tauc's line is fitted where α is 30,000 to 200,000 per cm, and no gap is given where it ends well below the cells' lowest transitions. The index is at 633 nm, from ε∞ in a finite field, with that spectrum's dispersion.", "check_against_measurements": {"summary": "Against measurements on dense films and bulk glasses of oxides and oxynitrides, this method's mean error, and its root-mean-square error in a change, were: density 1% low and 5% (45 cases); Young's modulus 18% low and 21% (29 cases); index 1% high and 3% (34 cases); dielectric constant κ 3% low and 37% (76 cases); Tauc gap 13% low and 23% (31 cases, and 1 with no value). Over amorphous materials of all sorts, they were 1% high and 2% for 50 bond lengths, and 1% high and 13% for 53 coordination numbers. No formation energy or thermal conductivity was compared.", "properties": {"density": {"bar": "met", "least_change_taken_as_resolved": "12%"}, "Young's modulus": {"bar": "missed, with an error in a change of 21% (23% among films), against a bar of 11% and 64% for predicting no change", "least_change_taken_as_resolved": "26%"}, "refractive index": {"bar": "missed, with an error in a change of 4.1% among films, against a bar of 3.5% and 19% for predicting no change", "least_change_taken_as_resolved": "7%"}, "dielectric constant κ": {"bar": "missed, with an error in a change of 37% (45% among films), against a bar of 15% and 90% for predicting no change", "least_change_taken_as_resolved": "57%"}, "mean bond length": {"bar": "missed, with an error in a change of 2.7% among films, against a bar of 2% and 22% for predicting no change", "least_change_taken_as_resolved": "4%"}, "mean coordination number": {"bar": "missed, with an error in a change of 13% (15% among films), against a bar of 10% and 69% for predicting no change", "least_change_taken_as_resolved": "17%"}}}, "atoms_in_the_cell": {"Al": 3, "In": 7, "O": 63, "Sn": 24}, "density_g_per_cm3": 6.554, "mean_coordination": 5.735, "mean_bond_length_angstrom": 2.067, "formation_energy_ev_per_atom": -1.882, "failures": ["It gave no elastic constants. They came out unstable, which this method's noise can cause."], "structure_from_the_learned_potential": {"cubic_cell_side_angstrom": 10.648, "positions_angstrom": {"Al": [[1.241, 4.482, 9.092], [5.666, 10.449, 10.035], [3.976, 0.879, 7.135]], "In": [[7.064, 0.878, 5.252], [6.017, 7.07, 0.202], [7.479, 9.235, 2.763], [4.837, 0.978, 2.334], [1.841, 9.193, 6.911], [8.14, 2.387, 2.488], [5.944, 6.556, 4.659]], "O": [[2.171, 0.464, 7.654], [2.27, 4.531, 4.863], [1.466, 5.484, 7.533], [5.514, 1.887, 6.715], [7.725, 5.576, 4.238], [4.864, 4.906, 4.062], [9.882, 0.528, 8.485], [7.955, 3.002, 9.805], [4.007, 3.164, 0.586], [8.812, 7.63, 6.707], [9.921, 6.18, 9.074], [2.396, 9.799, 4.889], [9.398, 1.608, 1.007], [0.353, 4.17, 0.203], [1.048, 7.319, 5.6], [3.131, 7.666, 7.553], [5.216, 0.489, 4.313], [6.614, 2.917, 4.516], [10.585, 5.375, 3.07], [9.275, 3.123, 4.001], [0.164, 0.037, 3.486], [0.62, 2.188, 5.805], [6.356, 8.599, 4.617], [7.15, 5.537, 9.752], [1.779, 8.637, 10.427], [10.38, 3.586, 8.476], [5.504, 3.421, 8.991], [7.927, 0.465, 3.428], [2.458, 0.321, 2.355], [8.319, 2.079, 6.531], [10.636, 9.802, 5.9], [3.921, 2.623, 3.307], [8.309, 4.514, 1.361], [6.968, 10.129, 0.774], [7.273, 4.334, 7.189], [4.47, 0.803, 8.854], [7.034, 0.693, 9.212], [10.137, 9.812, 0.734], [8.695, 8.977, 9.342], [9.919, 4.858, 5.873], [4.654, 6.112, 9.397], [1.38, 1.188, 10.526], [7.236, 7.367, 1.859], [1.125, 2.472, 3.074], [0.368, 8.329, 8.177], [7.488, 10.076, 6.787], [4.094, 7.891, 0.489], [9.222, 8.039, 3.472], [6.061, 6.864, 6.829], [4.313, 4.725, 6.636], [4.557, 9.84, 6.628], [10.024, 6.797, 0.937], [3.257, 1.768, 5.703], [5.736, 8.812, 9.242], [5.537, 5.231, 1.349], [4.567, 9.251, 2.637], [6.344, 2.293, 1.508], [2.714, 5.72, 2.239], [1.908, 5.86, 10.11], [4.261, 0.182, 0.501], [2.246, 2.994, 8.715], [1.466, 8.1, 2.547], [3.935, 7.337, 4.949]], "Sn": [[8.744, 6.194, 2.59], [6.265, 3.803, 0.19], [8.146, 3.925, 5.44], [0.537, 0.869, 1.644], [9.333, 9.453, 7.392], [5.729, 5.258, 8.028], [7.034, 2.358, 8.06], [6.123, 8.748, 7.303], [2.775, 6.069, 6.036], [1.747, 1.07, 4.448], [0.452, 3.892, 4.45], [10.408, 8.162, 10.148], [10.351, 6.448, 7.068], [8.644, 0.171, 10.369], [4.633, 3.19, 5.173], [2.895, 9.108, 1.549], [4.398, 9.302, 4.606], [0.35, 8.721, 4.104], [4.027, 4.337, 2.302], [9.155, 4.579, 10.044], [1.02, 5.687, 1.366], [0.641, 1.874, 7.839], [3.198, 1.766, 10.079], [3.085, 7.318, 9.507]]}}, "structure_relaxed_by_dft": {"cubic_cell_side_angstrom": 10.631, "positions_angstrom": {"Al": [[1.249, 4.489, 9.098], [5.652, 10.399, 10.006], [3.975, 0.866, 7.117]], "In": [[7.059, 0.88, 5.235], [6.02, 7.059, 0.2], [7.455, 9.221, 2.764], [4.836, 0.979, 2.323], [1.849, 9.182, 6.899], [8.128, 2.399, 2.48], [5.924, 6.541, 4.633]], "O": [[2.166, 0.471, 7.642], [2.268, 4.516, 4.855], [1.465, 5.486, 7.535], [5.506, 1.878, 6.703], [7.718, 5.571, 4.25], [4.862, 4.89, 4.045], [9.86, 0.547, 8.483], [7.951, 2.994, 9.788], [3.985, 3.147, 0.587], [8.778, 7.643, 6.702], [9.883, 6.189, 9.063], [2.383, 9.77, 4.869], [9.387, 1.62, 0.997], [0.363, 4.199, 0.226], [1.033, 7.298, 5.582], [3.137, 7.65, 7.529], [5.213, 0.481, 4.297], [6.607, 2.914, 4.502], [10.572, 5.384, 3.079], [9.262, 3.116, 4.001], [0.168, 0.027, 3.473], [0.614, 2.187, 5.8], [6.349, 8.593, 4.676], [7.141, 5.528, 9.738], [1.782, 8.64, 10.402], [10.367, 3.596, 8.484], [5.484, 3.399, 8.98], [7.913, 0.467, 3.407], [2.462, 0.314, 2.342], [8.322, 2.076, 6.523], [10.622, 9.797, 5.886], [3.915, 2.612, 3.297], [8.301, 4.504, 1.374], [6.954, 10.076, 0.768], [7.253, 4.317, 7.185], [4.465, 0.781, 8.832], [7.011, 0.696, 9.217], [10.123, 9.802, 0.738], [8.683, 8.972, 9.328], [9.903, 4.855, 5.876], [4.634, 6.083, 9.385], [1.379, 1.182, 10.495], [7.18, 7.338, 1.909], [1.127, 2.471, 3.062], [0.372, 8.326, 8.16], [7.483, 10.093, 6.79], [4.109, 7.889, 0.474], [9.204, 8.033, 3.466], [6.045, 6.82, 6.805], [4.299, 4.702, 6.623], [4.549, 9.815, 6.615], [9.98, 6.808, 0.939], [3.252, 1.751, 5.688], [5.737, 8.776, 9.187], [5.524, 5.216, 1.337], [4.575, 9.2, 2.638], [6.34, 2.269, 1.486], [2.728, 5.728, 2.238], [1.897, 5.887, 10.104], [4.255, 0.16, 0.497], [2.249, 3.001, 8.709], [1.46, 8.064, 2.515], [3.914, 7.318, 4.93]], "Sn": [[8.724, 6.183, 2.598], [6.256, 3.788, 0.184], [8.134, 3.921, 5.441], [0.54, 0.873, 1.634], [9.326, 9.466, 7.382], [5.709, 5.235, 8.017], [7.025, 2.342, 8.047], [6.147, 8.711, 7.24], [2.767, 6.053, 6.03], [1.732, 1.068, 4.446], [0.448, 3.89, 4.443], [10.395, 8.164, 10.129], [10.321, 6.448, 7.064], [8.622, 0.175, 10.361], [4.623, 3.177, 5.161], [2.905, 9.095, 1.536], [4.384, 9.283, 4.599], [0.355, 8.699, 4.095], [4.017, 4.324, 2.294], [9.146, 4.575, 10.044], [1.022, 5.743, 1.386], [0.637, 1.885, 7.838], [3.201, 1.752, 10.051], [3.092, 7.318, 9.481]]}}, "run_times": ["melt and quench on the learned potential PET-MAD-S 1.6 (with VASP's single points, to correct its pressure), 6 runs (97 to 102 atoms): 3,034 to 8,093 s each on 16 vCPUs (AMD EPYC, Intel Xeon).", "r²SCAN+rVV10 relaxation in VASP, 6 runs (97 to 102 atoms): 465 to 898 s each on 16 vCPUs (AMD EPYC, Intel Xeon).", "r²SCAN response to a field in VASP, 4 runs (97 to 102 atoms): 2,930 to 3,158 s each on 16 vCPUs (AMD EPYC).", "r²SCAN+rVV10 force constants in VASP, 4 runs (97 to 102 atoms): 774 to 1,642 s each on 16 vCPUs (AMD EPYC).", "r²SCAN+rVV10 elastic constants in VASP, 5 runs (97 to 102 atoms): 1,171 to 1,707 s each on 16 vCPUs (AMD EPYC, Intel Xeon).", "HSE06 levels in VASP, 4 runs (97 to 102 atoms): 228 to 346 s each on 16 vCPUs (AMD EPYC, Intel Xeon).", "r²SCAN optical spectrum in VASP, 4 runs (97 to 102 atoms): 1,001 to 1,887 s each on 16 vCPUs (AMD EPYC, Intel Xeon).", "r²SCAN+rVV10 elastic constants in VASP, with no result: 1,121 s on 16 vCPUs (AMD EPYC)."]}